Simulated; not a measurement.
{"formula": "Mg2SeS", "space_group": "I-42d", "property": "band gap under pressure", "method": {"name": "r²SCAN, from cells of slightly less and more volume with the shape and atoms relaxed, at 0 K", "program": "dft", "known_error": "In our tests of r²SCAN on nine mostly stiff crystals without moments, the gap's dE/d ln V was on average 1.0 eV from the measured one and its dE/dP 7 meV per GPa, though a soft crystal's error per GPa can be many times that."}, "notes": ["The remaining notes are on the crystal's structure and ground state.", "The gap in r²SCAN is typically 20 to 30% too narrow, by our tests."], "structure": {"cell": {"a": 5.806, "c": 11.587}, "sites": [["Mg", "8d", 0.266, 0.25, 0.125], ["Se", "4a", 0, 0, 0], ["S", "4b", 0, 0, 0.5]], "relaxed_in": "r²SCAN", "starting_structure": "a calculated one from the Alexandria database"}, "values": {"gap_slope_with_pressure_meV_per_GPa": 91.5, "gap_slope_with_log_volume_eV": -5.0, "least_direct_gap_slope_with_log_volume_eV": -5.0, "hydrostatic_bulk_modulus_GPa": 54.6}, "ground_state": {"method": "r²SCAN", "program": "dft", "energy_above_hull_meV_per_atom": 22, "band_gap_eV": 3.64, "magnetic_order": "none"}, "notes_on_the_results": {"notes": ["With 2% less and more volume (steps of 0.02 in ln V), and the shape and atoms relaxed, the pressure changes by +1.14 and −1.05 GPa, which is a bulk modulus of 54.6 GPa. Each 1% of volume changes a by 0.34% and c by 0.33%.", "The r²SCAN gap changes by +101 meV when squeezed and by −99 meV when stretched, so dE/d ln V is −5.00 eV and dE/dP is 91.5 meV per GPa.", "The gap stays direct, so the least direct gap has nearly the same slope."]}, "run_times": {"this_property": ["r²SCAN relaxation in a fixed cell, 5 runs (8 atoms, 200 k-points): from 12 s (1 step) to 22 s (2 steps) on 4 vCPUs (AMD EPYC), summing to 90 s.", "r²SCAN single point with band energies, 3 runs (8 atoms, 75 k-points, bands at 37 k-points): 8 to 10 s each on 4 vCPUs (AMD EPYC), summing to 27 s.", "Together these used 7.8 vCPU-minutes."]}}